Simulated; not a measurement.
{"formula": "CoPd2O6", "space_group": "P-31m", "property": "band gap", "method": {"name": "HSE06, without phonons or spin–orbit coupling", "program": "dft", "known_error": "In our tests on 44 magnetic insulators of 3d metals, HSE06 missed the measured gap, mostly an edge of absorption, by 0.7 eV on average, and was usually too wide."}, "notes": ["Whether the gap is direct is judged in the zone of the magnetic cell, which is twice as large as the crystal's primitive cell and folds its bands.", "Excitations within a partly filled d shell can absorb light far below this gap.", "The remaining notes are on the crystal's structure and ground state.", "r²SCAN+U+rVV10 can choose the wrong magnetic order, or give one to a crystal that really has none."], "structure": {"cell": {"a": 5.148, "c": 4.226}, "sites": [["Co", "1a", 0, 0, 0], ["Pd", "2c", "1/3", "2/3", 0], ["O", "6k", 0.3193, 0, 0.2248]], "relaxed_in": "r²SCAN+U+rVV10 (U = 2.3 eV on Co)", "starting_structure": "a calculated one from the Alexandria database"}, "values": {"band_gap_eV": 2.52, "gap_type": "indirect", "least_direct_gap_eV": 2.59, "sizes_of_the_largest_moments_within_atomic_spheres_μB": {"Co": 1.07}}, "ground_state": {"method": "r²SCAN+U+rVV10", "program": "dft", "energy_above_hull_meV_per_atom": 100, "band_gap_eV": 1.38, "magnetic_order": "antiferromagnetic"}, "run_times": {"this_property": ["HSE06 single point with band energies (18 atoms, 45 k-points, bands at 8 k-points, spin-polarised): 70 s on 16 vCPUs (AMD EPYC)."]}}